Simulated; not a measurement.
{"formula": "CaAl2Ge2", "space_group": "P-3m1", "property": "surface energy and work function", "of": {"face": "(0 0 0 1)", "termination": "half a plane of Ca, with Ge at 1.87 Å beneath it as cut"}, "method": {"name": "r²SCAN on a slab", "program": "dft", "known_error": "In our r²SCAN tests, work functions were 0.2 eV too low on average and up to 0.7 (37 faces of 16 crystals), and five elements' mean surface energies within 21% of measurement; compounds' are untested."}, "notes": ["The surface stress is rough: in our test on one face of a metal, it went from 0.8 to 1.9 N/m with the mesh and the thickness.", "The cut leaves half of one plane on each side, and a face that ends in a whole plane can have very different values.", "The cut breaks 19.9 Ca–Ge (3.05 Å) bonds per nm², for the two new faces together.", "The slab is bare and stoichiometric. A learned potential (PET-OMat) chose its cut and starting positions, from which r²SCAN relaxed it. A reconstruction may have been missed, and no other thickness was tried."], "caution": "The crystal's structure or ground state is in some doubt; see the notes after the results.", "values": {"surface_energy_J_per_m2": 1.01, "work_function_eV": 1.59, "tensile_surface_stress_averaged_over_directions_N_per_m": -0.4, "outer_atoms_move_out_from_slab_middle_A": {"Ca": -0.43}}, "structure": {"cell": {"a": 4.17, "c": 7.148}, "sites": [["Ca", "1a", 0, 0, 0], ["Al", "2d", "1/3", "2/3", 0.3722], ["Ge", "2d", "1/3", "2/3", 0.7386]], "relaxed_in": "r²SCAN", "starting_structure": "a measured one from the Crystallography Open Database", "slab": {"atoms": 20, "thickness_A": 14.3, "surface_cell": {"a": 4.17, "b": 7.22, "gamma": 90.0}}}, "ground_state": {"method": "r²SCAN", "program": "dft", "energy_above_hull_meV_per_atom": 0, "magnetic_order": "none"}, "notes_on_the_results": {"notes": ["The slab has a gap of 0.14 eV, at whose middle the Fermi level is taken.", "Another cut of this face gives 0.85 J/m².", "The remaining notes are on the crystal's structure and ground state.", "The ground state's bands, in r²SCAN, touch or overlap only slightly, and that functional can close a real gap."]}, "run_times": {"this_property": ["The learned potential PET-OMat, first guess at the structure, which DFT may not use (5 atoms): 13 s on 4 vCPUs (AMD EPYC).", "The learned potential PET-OMat, screening and relaxations of candidate slabs, 3 runs (at most 112 atoms): from 28 s (1 face) to 2.5 min (12 faces) on 16 vCPUs (AMD EPYC), summing to 3.6 min.", "r²SCAN relaxation in a fixed cell, 5 runs (cell with vacuum): from 7 s (10 atoms, 81 k-points, 4 steps) to 43 s (40 atoms, 30 k-points, 5 steps) on 16 vCPUs (AMD EPYC), summing to 2.2 min.", "r²SCAN single point, 5 runs: from 13 s (10 atoms, 169 k-points, cell with vacuum) to 2.8 min (25 atoms, 91 k-points, cell with vacuum) on 4 vCPUs, summing to 4.9 min.", "r²SCAN single point, 5 runs: from 21 s (10 atoms, 1,040 k-points) to 46 s (20 atoms, 104 k-points, cell with vacuum) on 16 vCPUs (AMD EPYC), summing to 2.8 min.", "r²SCAN single point with band energies (10 atoms, 169 k-points, bands at 16 k-points, cell with vacuum): 21 s on 4 vCPUs (AMD EPYC).", "r²SCAN single point with band energies, 2 runs (cell with vacuum): 29 s (20 atoms, 104 k-points, bands at 26 k-points) and 81 s (40 atoms, 56 k-points, bands at 16 k-points) on 16 vCPUs (AMD EPYC).", "Together these used 3.1 vCPU-hours.", "These runs were for 5 cuts of its faces together."]}}